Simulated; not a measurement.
{"formula": "RbVP2O7", "space_group": "P2_1/c", "property": "magnetic ordering temperature, exchange couplings and magnons", "method": {"name": "r²SCAN+U (U = 1 eV on V) fit to collinear orders' energies, with a classical Monte Carlo", "program": "The DFT code and UppASD 6.0.2", "known_error": "On oxides and fluorides with a U it was mostly too low, and came within a quarter of the measured ordering temperature for 7 of 9 in our first test but only 1 of 11 in a second, where it gave 0.1 to 2 times the measured one, and it was far too high for a ferromagnetic iodide."}, "notes": ["These values belong to the calculated collinear order, which may well not be the real one, and another order would have others.", "The couplings are from the energies of collinear orders, with the relaxed crystal held. 14 runs were made, in cells of up to 88 atoms. The k-meshes have 12 to 20 points.", "The Curie–Weiss temperature is much rougher than an ordering temperature, and can have the wrong sign where couplings compete.", "A coupling's neighbours are the number of such pairs that an atom of its first site has, on average.", "With the same couplings, quantum spins S would have mean-field and Curie–Weiss temperatures (S + 1)/S times as large as these classical ones.", "With a U the couplings and magnons may still be too strong. Classical spins order too low, which can hide that in the temperature.", "The remaining notes are on the crystal's structure and ground state.", "In our tests on oxides, the gap in r²SCAN with a U missed measured ones by 0.5 eV on average, and was about as often too wide as too narrow.", "r²SCAN+U can choose the wrong magnetic order, or give one to a crystal that really has none."], "caution": "The crystal's structure or ground state is in some doubt; see the notes after the results.", "structure": {"cell": {"a": 7.523, "b": 10.074, "c": 8.27, "beta": 105.79}, "sites": [["Rb", "4e", 0.1839, 0.1846, 0.0494], ["V", "4e", 0.2376, 0.6002, 0.2606], ["P", "4e", 0.1355, 0.5966, 0.8322], ["P", "4e", 0.438, 0.6338, 0.6885], ["O", "4e", 0.0004, 0.5, 0.2751], ["O", "4e", 0.0906, 0.7376, 0.764], ["O", "4e", 0.1484, 0.5889, 0.0164], ["O", "4e", 0.3219, 0.6036, 0.5119], ["O", "4e", 0.3356, 0.5577, 0.811], ["O", "4e", 0.3691, 0.0743, 0.7704], ["O", "4e", 0.4503, 0.7206, 0.237]], "relaxed_in": "r²SCAN+U (U = 1 eV on V)", "starting_structure": "a measured one from the Crystallography Open Database"}, "values": {"curie_temperature_K": 7.0, "mean_field_temperature_K": 10, "curie_weiss_temperature_K": 10, "model_keeps_the_order": true, "magnon_bandwidth_meV": 4.8, "spin_wave_stiffness_meV_Å2": 11, "exchange_stiffness_pJ_per_m": 0.06, "mean_spins_with_what_they_induce_μB": {"V": 2.0}, "chief_couplings": [{"pair": "V–V", "distance_Å": 5.12, "neighbours": 2, "J_meV": 0.45}, {"pair": "V–V", "distance_Å": 5.18, "neighbours": 1, "J_meV": 0.51}, {"pair": "V–V", "distance_Å": 5.2, "neighbours": 1, "J_meV": 0.29}, {"pair": "V–V", "distance_Å": 6.15, "neighbours": 2, "J_meV": 0.48}, {"pair": "V–V", "distance_Å": 6.43, "neighbours": 2, "J_meV": -0.03}, {"pair": "V–V", "distance_Å": 6.89, "neighbours": 1, "J_meV": 0.02}]}, "ground_state": {"method": "r²SCAN+U", "program": "dft", "energy_above_hull_meV_per_atom": 0, "magnetic_order": "ferromagnetic", "kind_of_order_is_decided_in_this_method": false}, "notes_on_the_results": {"notes": ["They are fitted to E = −Σ J e·e over pairs of unit vectors, so a positive J favours parallel spins. There are 7 couplings, out to 6.9 Å, which take in those of longer bonds. Of the couplings, 1 is too small to tell from none, and taken as none. The fit misses the energies by 0.01 meV per spin, where those energies span 2.4 meV per spin.", "All of one atom's couplings add up to: V +2.62 meV.", "In the model this order is stable against every small turn, so no spiral, canting or other order lies lower.", "The magnons are from linear spin-wave theory without anisotropy. Their stiffness is the geometric mean of three principal values that run from 6.1 to 17 meV Å².", "The remaining notes are on the crystal's structure and ground state.", "The magnetic order is undecided, since the lowest states are too close to rank with confidence.", "The gap depends on the order: in r²SCAN+U and on the same k-points, another state, with opposed spins and no net moment, has a gap that is 0.06 eV wider."]}, "run_times": {"this_property": ["r²SCAN+U single point, 14 runs (spin-polarised): from 17 s (44 atoms, 20 k-points) to 61 s (88 atoms, 12 k-points) on 16 vCPUs (AMD EPYC), summing to 8.1 min.", "UppASD, classical Heisenberg Monte Carlo temperature scan with the model's ground state and spin waves (4 spins and 18 couplings per cell, supercells of some thousands of spins): 24 s on 16 vCPUs (AMD EPYC).", "Together these used 2.3 vCPU-hours."]}}